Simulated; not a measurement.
{"formula": "CdCr2S4", "space_group": "Fd-3m", "property": "sound speeds, the Debye temperature, and rough estimates of the thermal conductivity", "method": {"name": "Christoffel's equation for sound, starting from the crystal as relaxed in SCAN", "program": "VASP 6.6.1", "in_general": "The elastic constants, from strained cells in the ground state's own method, give the speeds and the Debye temperature. Cahill's model gives the conductivity of a glass, and Slack's formula a rough one for the crystal, with no scattering calculated and the anharmonicity guessed from Poisson's ratio. In our test on 51 measured crystals, with r²SCAN's elastic constants, Slack's was typically off by a factor of 2.6, either way. The ground state's own program gives the stresses. Our own scripts fit the elastic constants to them, and apply the published formulas."}, "caution": "Some of these results are doubtful; see the notes after them.", "structure": {"origin_choice": 2, "cell": {"a": 10.265}, "sites": [["Cd", "8a", 0.125, 0.125, 0.125], ["Cr", "16d", 0.5, 0.5, 0.5], ["S", "32e", 0.2649, 0.2649, 0.2649]], "relaxed_in": "SCAN", "starting_structure": "a measured one from the Crystallography Open Database"}, "values": {"longitudinal_sound_speed_of_a_polycrystal_in_km/s": null, "shear_sound_speed_of_a_polycrystal_in_km/s": null, "Debye_mean_of_the_sound_speeds_in_km/s": null, "highest_sound_speed_in_any_direction_in_km/s": null, "lowest_sound_speed_in_any_direction_in_km/s": null, "acoustic_impedance_of_a_polycrystal_in_MRayl": null, "Debye_temperature_from_the_elastic_constants_in_K": null, "least_lattice_thermal_conductivity_at_300_K_by_Cahill's_model_in_W/(m_K)": null, "lattice_thermal_conductivity_at_300_K_by_Slack's_formula_in_W/(m_K)": null}, "notes_on_the_results": {"notes": ["Sound, from the elastic constants by VASP's SCAN: not settled. A strained cell lies 0.4 meV per atom lower than it would if its stress were linear in the strain, so the stresses give no reliable elastic constants. That can happen where a strain lets an open shell's orbitals or spins settle into another state, or where the crystal is near an instability."]}, "run_times": {"this_calculation": ["The learned potential PET-OMat, finite-difference Hessian to precondition DFT's relaxation, 3 runs (14 atoms): 8 to 11 s each on 4 vCPUs (AMD EPYC), summing to 28 s.", "VASP, SCAN relaxation in a fixed cell for the elastic constants, 3 runs (14 atoms, 4×4×4 k-mesh, spin-polarised): from 15 min (2 steps) to 27 min (3 steps) on 16 vCPUs (AMD EPYC), summing to 66 min.", "Together these used 18 vCPU-hours."]}}